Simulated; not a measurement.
{"formula": "Mg9In2Ga", "space_group": "P4/mmm", "property": "optical response and colour of a metal", "method": {"name": "r²SCAN", "program": "dft", "known_error": "In our tests on 21 metals, its reflectance near 633 nm missed the measured one by 4 percentage points in the median, but by 19 to 28 in copper, TiN and AuAl₂, and in an earlier test by 38 in VN."}, "notes": ["The spectrum is that of independent particles, without local fields or spin–orbit coupling. The free electrons' damping isn't calculated, but taken as 0.1 eV. The transitions between bands are smeared by 0.1 eV, and their lifetimes, which would smooth peaks and dips, are left out.", "A reflectance is a flat surface's at normal incidence, and the colour is that of its mirror reflection in daylight. They and ε are means over polarisations. The film is free-standing and has that mean ε, and the sunlight is AM1.5G. The sphere is far smaller than the wavelength, and a value for a range is a mean over photon energy. The dip is the lowest clear local minimum from 390 to 750 nm, and its place is only rough.", "The lowest plasmon is taken as the first energy at which ε₁ rises through zero with an ε₂ under 2, or under 5 if that zero is sharp. The strongest peak of energy loss can lie far higher. Over 8 eV ε₁ often grazes zero, so the plasmon can be many eV wide, and another zero could have counted. Its energy hasn't been tested against measurement."], "structure": {"cell": {"a": 4.415, "c": 13.232}, "sites": [["Mg", "1a", 0, 0, 0], ["Mg", "2e", 0, 0.5, 0.5], ["Mg", "2g", 0, 0, 0.3296], ["Mg", "4i", 0, 0.5, 0.1588], ["In", "2h", 0.5, 0.5, 0.33], ["Ga", "1c", 0.5, 0.5, 0]], "relaxed_in": "r²SCAN", "starting_structure": "a calculated one from the Alexandria database"}, "values": {"unscreened_plasma_energy_of_free_electrons_eV": 7.52, "least_unscreened_plasma_energy_over_polarisations_eV": 7.43, "polarisation_of_plasmon_and_onset": "none, as they are those of the mean ε", "lowest_plasmon_eV": 11.65, "interband_onset_eV": null, "reflectance_percent": {"450 nm": 82, "550 nm": 80, "633 nm": 84, "650 nm": 84}, "permittivity_at_633_nm": {"ε1": -29, "ε2": 17}, "dip_in_reflectance": {"wavelength_nm": 520, "reflectance_percent": 79}, "interband_ε2": {"0.5 eV": 57, "0.75 eV": 28, "1 eV": 41, "1.25 eV": 61, "1.5 eV": 34, "2 eV": 15, "3 eV": 6.8, "5 eV": 1.1}, "plasmonic_quality_−ε1/ε2_at_633_nm": 1.7, "colour_CIELAB": {"L*": 92, "a*": 2, "b*": 0, "C*": 2}, "sunlight_absorbed_by_an_opaque_piece_percent": 17, "daylight_through_a_10_nm_film_percent": 19, "width_of_hyperbolic_range_eV": 0.0, "absorption_of_a_small_sphere_in_water_um2_per_um3": {"400 to 700 nm": 7.6, "700 to 1350 nm": 1.8}, "mean_interband_ε2_from_800_to_2500_nm": 42}, "ground_state": {"method": "r²SCAN", "program": "dft", "energy_above_hull_meV_per_atom": 17, "magnetic_order": "none"}, "notes_on_the_results": {"notes": ["The free electrons' plasma energy is 7.52 eV (7.6 across c and 7.4 along c). With the transitions between bands, the lowest plasmon lies at 11.65 eV, where the mean ε₁ rises through zero and ε₂, with the free electrons' part, is 0.08.", "Up to 8 eV, the mean ε₂ of the transitions between bands has a local peak of 63 at 1.2 eV. It is already over 1 at 0.3 eV, the lowest energy that is looked at, so no onset is given. A clear window, in which it stays under 1 just above the plasmon, is looked for only where the plasmon lies under 5 eV.", "The absorption of a small sphere of it in water has no strong, clear peak between 0.5 and 5 eV, but rises to 142 μm² per μm³ by 5 eV. The sphere's plasmon needs ε₁ near −3.5 and a small ε₂."]}, "run_times": {"this_property": ["r²SCAN single point with independent-particle optics (12 atoms, 256 k-points, 128-point k-mesh for the optics, 144 bands, k·p interpolation between the k-points): 1.9 min on 4 vCPUs (AMD EPYC)."]}}